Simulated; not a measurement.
{"title": "Ca dissolved in ZrN", "series": ["Ca in conducting nitrides, on a metal's site", "Guests in ZrN, on the Zr site"], "method": "Plane-wave PAW DFT in our DFT code, in a neutral periodic cell of the ideal crystal, of fixed size, at 0 K, with no zero-point energy or spin–orbit coupling. The learned potential PET-OMat-S 1.0 proposed starting structures, and gives none of the values. r²SCAN relaxed them with quicker settings: a 2×2×2 k-mesh, a smearing of 0.2 eV, coarser grids, larger cores for a host's late metals, and plane waves that fade out around 390 eV. r²SCAN's energies are single points at those structures, on a 6×6×6 mesh (interpolated from a coarser one) with that cutoff at 510 eV and a search for lower electronic and magnetic states, and are extrapolated from a smearing of 0.1 eV to none. PBEsol, RPBE and optB86b-vdW gave single points on the coarse mesh, with spin only where r²SCAN has moments and with those structures stretched to each one's own lattice, and take r²SCAN's correction for the mesh.", "definitions": "A solution energy is that of putting one guest atom in the crystal, and is positive where that costs energy. The guest comes from face-centred cubic Ca. A removed host atom goes to a reservoir at either of two limits. Each is where the host meets that pure element (hexagonal close-packed Zr; N₂ gas) or, if that comes first, where the other element's vacancies cost nothing. Each method has its own limits, which are named as in r²SCAN. These are outer bounds, which ignore antisites, the host's other compounds and any that the guest would form. A relaxation volume is by how much the defect would swell a free crystal, from the cell's pressure. The strain energy is roughly what that swelling would take off the solution energy, and hasn't been taken off. A route's highest saddle includes the making of any vacancy, and so is its activation energy in equilibrium, along its easiest direction. Routes and sites that aren't listed aren't compared, and may be lower.", "known_errors": "These solution energies haven't been checked against measurements. In compounds, activation energies were on average 51% off the measured ones, and 9 of 10 were too high. That misses our mark for the values. In tests, a final mesh 1.6 times as dense moved 9 solution energies by 0.03 eV on average (0.9% of their size, and 0.06 eV at most). Cells of twice the size moved 15 solution energies by 0.05 eV on average (1.4% of their size, and 0.19 eV at most). VASP in our DFT code's place moved 9 solution energies by 0.01 eV on average (0.3% of their size, and 0.03 eV at most).", "host": {"name": "ZrN", "structure": "rock salt", "space_group": "Fm-3m (225)", "r²SCAN lattice constants, Å": [4.586, 4.586, 4.586], "r²SCAN bulk modulus, GPa": 262, "supercell": "128 sites, at least 12.97 Å from their images", "formation energy, eV per atom": {"r²SCAN": -1.94, "PBEsol": -1.94, "RPBE": -1.54, "optB86b-vdW": -1.95}, "r²SCAN mean Bader charges, e": {"Zr": 1.98, "N": -1.98}, "r²SCAN chemical potentials, in eV from the pure elements'": {"Zr-rich (where N vacancies cost nothing)": {"Zr": -0.4, "N": -3.48}, "N-rich (where Zr vacancies cost nothing)": {"Zr": -2.62, "N": -1.26}}}, "sites": {"on the Zr site": {"solution energy, eV": {"against pure Zr": {"r²SCAN": 0.71, "PBEsol": 1.07, "RPBE": 0.96, "optB86b-vdW": 0.84}, "Zr-rich (where N vacancies cost nothing)": {"r²SCAN": 0.31, "PBEsol": 0.6, "RPBE": 0.5, "optB86b-vdW": 0.45}, "N-rich (where Zr vacancies cost nothing)": {"r²SCAN": -1.91, "PBEsol": -2.37, "RPBE": -1.47, "optB86b-vdW": -2.37}}, "agreement": "r²SCAN, PBEsol, RPBE and optB86b-vdW put its value against pure Zr from 0.71 to 1.07 eV, a spread of 51% of r²SCAN's value.", "in r²SCAN": {"guest's nearest atoms' distances, Å": {"N": [2.36, 2.36, 2.36, 2.36, 2.36, 2.36]}, "guest's Bader charge, e": 1.34, "guest's Bader volume, Å³": 10.2, "guest's moment, μB": 0.0, "relaxation volume, Å³": 2.9, "those distances in the perfect crystal, Å": {"N": [2.29, 2.29, 2.29, 2.29, 2.29, 2.29]}, "guest's distance from the site, Å": 0.0, "largest move of a host atom, Å": 0.07, "strain energy of the fixed cell, eV": 0.0, "atoms around the guest (x y z from it, Å)": "N 0.00 0.00 2.36; N -2.36 0.00 0.00; N 2.36 0.00 0.00; N 0.00 -2.36 0.00; N 0.00 0.00 -2.36; N 0.00 2.36 0.00; Zr -2.29 0.00 2.29; Zr 2.29 0.00 -2.29; Zr -2.29 2.29 0.00; Zr 0.00 2.29 -2.29; Zr 0.00 -2.29 2.29; Zr 2.29 -2.29 0.00; Zr -2.29 0.00 -2.29; Zr -2.29 -2.29 0.00; Zr 2.29 0.00 2.29; Zr 2.29 2.29 0.00; Zr 0.00 -2.29 -2.29; Zr 0.00 2.29 2.29"}}}, "compared": {"Zr-rich (where N vacancies cost nothing)": {"each route's highest saddle over the guest on its lowest site, eV": {"by Zr vacancies": {"r²SCAN": 6.66, "PBEsol": 7.57, "RPBE": 6.09, "optB86b-vdW": 7.31}}}, "N-rich (where Zr vacancies cost nothing)": {"each route's highest saddle over the guest on its lowest site, or in a pair with a vacancy where that lies lower, eV": {"by Zr vacancies": {"r²SCAN": 4.46, "PBEsol": 4.62, "RPBE": 4.15, "optB86b-vdW": 4.52}}, "such a pair's depth under the lowest site, with its vacancy paid for and with no clusters, eV": {"on Zr sites": {"r²SCAN": 0.02, "PBEsol": 0.03, "RPBE": 0.03, "optB86b-vdW": 0.03}}}}, "run_times": ["r²SCAN relaxation of the perfect supercell, in our DFT code (128 atoms): 57 s on 16 vCPUs (AMD EPYC).", "r²SCAN single points at the full cutoff, on the fine mesh with a search for lower electronic states, and on the coarse mesh, in our DFT code (128 atoms): 1,172 s on 16 vCPUs (Intel Xeon).", "single points in PBEsol, RPBE, optB86b-vdW, in our DFT code (128 atoms): 121 s on 8 vCPUs (AMD EPYC).", "relaxations of a reference crystal or molecule in each functional, in our DFT code, 8 runs (2 to 4 atoms): 6 to 15 s each on 8 vCPUs (AMD EPYC).", "a search for single sites' forms with the learned potential PET-OMat-S 1.0, which only proposes structures (128 atoms): 72 s on 4 vCPUs (AMD EPYC).", "r²SCAN relaxations of one site, in our DFT code (128 atoms): 205 s on 8 vCPUs (Intel Xeon Platinum 8259CL).", "r²SCAN single points at the full cutoff, on the fine mesh with a search for lower electronic states, and on the coarse mesh, in our DFT code (128 atoms): 33 s on one H100.", "single points in PBEsol, RPBE, optB86b-vdW, in our DFT code (128 atoms): 13 s on one H100."]}